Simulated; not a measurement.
{"molecule": "SiF(OH)3", "what": "How fluorotrihydroxysilane ionises, takes up an electron and breaks into ions, in the gas", "formula": "H3FO3Si", "ligands": {"OH": "hydroxo"}, "about": "Each species is calculated as one molecule in vacuum, in its lowest form found. Molecules are chosen to fill series, and some have never been made.", "series": ["The ions of MF(OH)3, in the gas", "The ions of Si(OH)3X, in the gas", "The ions of SiFX3, in the gas", "The ions of SiF₄₋ₙ(OH)ₙ, in the gas", "The ions of SiF(OH)ₙ, in the gas", "Ions by the loss of F from MF(OH)3, in the gas", "Ions by the loss of X from Si(OH)3X, in the gas", "Ions by the loss of F from SiFX3, in the gas", "Ions by the loss of F from SiF₄₋ₙ(OH)ₙ, in the gas", "Ions by the loss of F from SiF(OH)ₙ, in the gas", "Ions by the loss of OH from MF(OH)3, in the gas", "Ions by the loss of OH from Si(OH)3X, in the gas", "Ions by the loss of X from SiFX3, in the gas", "Ions by the loss of OH from SiF₄₋ₙ(OH)ₙ, in the gas", "Ions by the loss of OH from SiF(OH)ₙ, in the gas"], "method": {"program": "PySCF 2.15.1, with density fitting. Our own code converges most of its orbitals, by direct minimisation, moves the atoms, and does some of its sums in a faster order.", "structures": "Relaxed in ωB97X-D3(BJ) and def2-TZVP (def2-SVP on C and H past 12 atoms), with core potentials beyond Kr, and with diffuse s and p functions for an anion. Differences of its forces gave the harmonic vibrations. Hirshfeld's charges and spins rest on spherical, spin-restricted Hartree–Fock atoms in their ground configurations, with fractional fillings.", "search": "A neutral's shapes, conformers and spins were searched with the learned potential OrbMol-v2, and then with DFT. Each ion was relaxed in its likely spins, first in def2-SVP, from the neutral's structure, from forms that the potential proposed and, with up to 8 atoms, from stretched and bent ones. It's the lowest form that any start reached, even if its bonds changed. Other isomers weren't searched for, and may lie lower.", "energies": "Differences of single points on those structures, with all electrons and scalar relativity (X2C), in x2c-TZVPPall with diffuse s, p and d functions (on H, x2c-TZVPall with a diffuse s). Each electronic state is the lowest found in ωB97X-D3(BJ), and the other methods start from it. Open shells are unrestricted, and so is a singlet where that was found to lower it. The main method is ωB97M-V, whose VV10 term is added after convergence, and B2GP-PLYP is a double hybrid. Each species has the spin that is lowest in ωB97M-V, unless all three other functionals put another lower. PBE0, and r²SCAN more so, tend to spread a hole or an extra electron too widely, which makes such ions too stable. An anion counts only if it holds its electron, in ωB97M-V and at its own structure, since the energy of one that doesn't depends on the basis.", "CCSD(T)": "On BHandHLYP's determinant of the same state, in x2c-QZVPPall with diffuse s to f functions (on H, x2c-TZVPPall with diffuse s and p). The empty orbitals are cut to the natural ones with fillings over about 10⁻⁴, and MP2 adds the rest. The valence is correlated, with the outer core of groups 1 to 12 and the filled d shell of groups 13 and 14. It isn't extrapolated to a complete basis.", "shared_terms": "Every method's value includes the same spin–orbit shift, from two-component X2C with Boettger's screening, in a split-valence basis, with 30% exact and 70% non-collinear Slater exchange, whose spin part is scaled where a transition metal's spin would otherwise change. In tests that scaling itself lowered a state by up to 0.14 eV (2% of an ionisation energy), and which states had it isn't recorded. The shift can also miss much of a degenerate level's lowering, which matters most in small radicals of heavy metals. Adiabatic values and thresholds are for 0 K, with the same unscaled zero-point energies. Vertical ones have none. An affinity is positive where the anion lies below the neutral.", "neutrals_whose_search_was_refined_in_PBE0-D3(BJ)_in_dft": ["SiF(OH)3", "Si(OH)3", "SiF(OH)2", "OH"]}, "checks_against_measurements": ["On 58 measured vertical ionisation energies of main-group molecules (all closed-shell, and mostly halides, hydrides and organics), ωB97M-V is off by a mean of 0.14 eV (1.3%), which passes the limit of 3% that was set beforehand, as do its trends. It had no case like this one, so this counts as unchecked.", "On 34 measured adiabatic ionisation energies of main-group molecules (mostly small hydrides, halides and alkyls, and none of Ga, In, Sn or Zn), ωB97M-V is off by a mean of 0.16 eV (1.6%), which passes the limit of 3% that was set beforehand, as do its trends. It had no case like this one, so this counts as unchecked.", "On 16 measured thresholds of dissociative ionisation (of halomethanes, three hydrides and three carbonyls), ωB97M-V is off by a mean of 0.25 eV (2.1%), which passes the limit of 3% that was set beforehand, as do its trends. It had no case like this one, so this counts as unchecked.", "Vertical affinities and the other thresholds have no check of their own."], "check_of_the_search": "120 of these molecules, of up to 25 atoms, were drawn at random and calculated again from other starts, with twice the search. Of 63 main-group ones, 59 kept their ionisation energies and adiabatic affinity within 0.05 eV (about 0.5% of an ionisation energy), and in 1 a value changed by over 0.2 eV or only one search found the ion. Of 57 with a transition metal, 54 kept their ionisation energies and adiabatic affinity within 0.05 eV (about 0.5% of an ionisation energy), and in none a value changed by over 0.2 eV or only one search found the ion.", "check_in_a_second_code": "Psi4 1.11 repeated ωB97M-V's single points for 56 small molecules drawn at random, from its own first guess and with no search for the electronic state. Of 99 adiabatic ionisation energies and affinities, 88 agree within 0.02 eV (about 0.2% of an ionisation energy, or 1% of an affinity), and 9 differ by over 0.1 eV. In 8 of those Psi4's total energies are the higher, as they would be if it stopped in a higher state. The median difference is 0.3 meV. ", "ionisation": {"vertical_ionisation_energy": {"eV": {"ωB97M-V": 12.27, "PBE0-D3(BJ)": 11.9, "r²SCAN-D4": 11.49, "B2GP-PLYP-D3(BJ)": 12.39, "CCSD(T)": 12.56}, "agreement": "They agree on its sign, and span 1.07 eV (9% of ωB97M-V's).", "of_which_eV": {"spin–orbit": 0.0}}, "adiabatic_ionisation_energy": {"eV": {"ωB97M-V": 11.39, "PBE0-D3(BJ)": 11.17, "r²SCAN-D4": 10.96, "B2GP-PLYP-D3(BJ)": 11.46, "CCSD(T)": 11.64}, "agreement": "They agree on its sign, and span 0.68 eV (6% of ωB97M-V's).", "of_which_eV": {"zero-point": -0.03, "spin–orbit": 0.0}}, "the_ion's_relaxation_from_the_neutral's_structure_in_ωB97M-V_eV": -0.85, "the_orbital_that_is_emptied_in_ωB97M-V": {"percent_on": {"O 2p": 95}, "rms_radius_Å": 1.7, "without_that_electron_it_is_a": "doublet"}}, "attachment": {"notes": ["At the neutral's structure, SiF(OH)3⁻ isn't bound in these calculations, so no vertical affinity is given.", "The lowest form found of SiF(OH)3⁻ doesn't hold its electron in ωB97M-V."]}, "breaking": {"a_threshold_is": "The least energy that an electron has to bring, for two parts at rest in their lowest forms. An ion can appear later than that, since no barrier or rate of breaking is calculated, and attachment happens only at the molecule's resonances, which aren't calculated either. A negative threshold means that the step gives out energy. To break a bond into neutrals or an ion pair, an electron usually has to excite the molecule first, which can take several eV more than the energy given. Only the breaks that are listed were calculated, and another, such as one within a ligand or the loss of H2 or HX, may need less.", "breaks": [{"parts": [{"species": "Si(OH)3", "name": "trihydroxosilicon", "spins": {"Si(OH)3": "doublet", "Si(OH)3⁺": "singlet", "Si(OH)3⁻": "singlet"}, "in_ωB97M-V_eV": {"adiabatic ionisation energy": 6.6, "adiabatic electron affinity": 1.44}}, {"species": "F", "name": "fluorine atom", "spins": {"F": "doublet", "F⁺": "triplet", "F⁻": "singlet"}, "in_ωB97M-V_eV": {"adiabatic ionisation energy": 17.43, "adiabatic electron affinity": 3.34}}], "thresholds": [{"bond dissociation energy at 0 K": "SiF(OH)3 → Si(OH)3 + F", "eV": {"ωB97M-V": 7.06, "PBE0-D3(BJ)": 6.77, "r²SCAN-D4": 6.85, "B2GP-PLYP-D3(BJ)": 6.98, "CCSD(T)": 7.1}, "agreement": "They agree on its sign, and span 0.33 eV (5% of ωB97M-V's).", "of_which_eV": {"zero-point": -0.12, "spin–orbit": 0.0}}, {"dissociative ionisation": "e⁻ + SiF(OH)3 → Si(OH)3⁺ + F + 2 e⁻", "eV": {"ωB97M-V": 13.66, "PBE0-D3(BJ)": 13.58, "r²SCAN-D4": 13.7, "B2GP-PLYP-D3(BJ)": 13.66, "CCSD(T)": 13.8}, "agreement": "They agree on its sign, and span 0.22 eV (2% of ωB97M-V's).", "of_which_eV": {"zero-point": -0.08, "spin–orbit": 0.0}, "dissociation_energy_of_SiF(OH)3⁺_into_these_in_ωB97M-V_eV": 2.27}, {"dissociative ionisation": "e⁻ + SiF(OH)3 → Si(OH)3 + F⁺ + 2 e⁻", "eV": {"ωB97M-V": 24.49, "PBE0-D3(BJ)": 24.2, "r²SCAN-D4": 24.37, "B2GP-PLYP-D3(BJ)": 24.35, "CCSD(T)": 24.43}, "agreement": "They agree on its sign, and span 0.29 eV (1% of ωB97M-V's).", "of_which_eV": {"zero-point": -0.12, "spin–orbit": 0.0}, "dissociation_energy_of_SiF(OH)3⁺_into_these_in_ωB97M-V_eV": 13.11}, {"dissociative attachment": "e⁻ + SiF(OH)3 → Si(OH)3⁻ + F", "eV": {"ωB97M-V": 5.62, "PBE0-D3(BJ)": 5.57, "r²SCAN-D4": 5.75, "B2GP-PLYP-D3(BJ)": 5.73, "CCSD(T)": 5.74}, "agreement": "They agree on its sign, and span 0.18 eV (3% of ωB97M-V's).", "of_which_eV": {"zero-point": -0.15, "spin–orbit": 0.0}}, {"dissociative attachment": "e⁻ + SiF(OH)3 → Si(OH)3 + F⁻", "eV": {"ωB97M-V": 3.73, "PBE0-D3(BJ)": 3.55, "r²SCAN-D4": 3.56, "B2GP-PLYP-D3(BJ)": 3.63, "CCSD(T)": 3.76}, "agreement": "They agree on its sign, and span 0.21 eV (6% of ωB97M-V's).", "of_which_eV": {"zero-point": -0.12, "spin–orbit": 0.0}}, {"ion pair": "e⁻ + SiF(OH)3 → Si(OH)3⁺ + F⁻ + e⁻", "eV": {"ωB97M-V": 10.32, "PBE0-D3(BJ)": 10.36, "r²SCAN-D4": 10.41, "B2GP-PLYP-D3(BJ)": 10.3, "CCSD(T)": 10.46}, "agreement": "They agree on its sign, and span 0.16 eV (2% of ωB97M-V's).", "of_which_eV": {"zero-point": -0.08, "spin–orbit": 0.0}}]}, {"parts": [{"species": "SiF(OH)2", "name": "fluorodihydroxosilicon", "spins": {"SiF(OH)2": "doublet", "SiF(OH)2⁺": "singlet", "SiF(OH)2⁻": "singlet"}, "in_ωB97M-V_eV": {"adiabatic ionisation energy": 7.32, "adiabatic electron affinity": 1.78}}, {"species": "OH", "name": "hydroxyl radical", "spins": {"OH": "doublet", "OH⁺": "triplet", "OH⁻": "singlet"}, "in_ωB97M-V_eV": {"adiabatic ionisation energy": 12.98, "adiabatic electron affinity": 1.7}}], "thresholds": [{"bond dissociation energy at 0 K": "SiF(OH)3 → SiF(OH)2 + OH", "eV": {"ωB97M-V": 5.92, "PBE0-D3(BJ)": 5.64, "r²SCAN-D4": 5.63, "B2GP-PLYP-D3(BJ)": 5.83, "CCSD(T)": 5.94}, "agreement": "They agree on its sign, and span 0.31 eV (5% of ωB97M-V's).", "of_which_eV": {"zero-point": -0.19, "spin–orbit": 0.0}}, {"dissociative ionisation": "e⁻ + SiF(OH)3 → SiF(OH)2⁺ + OH + 2 e⁻", "eV": {"ωB97M-V": 13.23, "PBE0-D3(BJ)": 13.18, "r²SCAN-D4": 13.19, "B2GP-PLYP-D3(BJ)": 13.24, "CCSD(T)": 13.36}, "agreement": "They agree on its sign, and span 0.18 eV (1% of ωB97M-V's).", "of_which_eV": {"zero-point": -0.16, "spin–orbit": 0.0}, "dissociation_energy_of_SiF(OH)3⁺_into_these_in_ωB97M-V_eV": 1.84}, {"dissociative ionisation": "e⁻ + SiF(OH)3 → SiF(OH)2 + OH⁺ + 2 e⁻", "eV": {"ωB97M-V": 18.89, "PBE0-D3(BJ)": 18.59, "r²SCAN-D4": 18.62, "B2GP-PLYP-D3(BJ)": 18.76, "CCSD(T)": 18.87}, "agreement": "They agree on its sign, and span 0.30 eV (2% of ωB97M-V's).", "of_which_eV": {"zero-point": -0.24, "spin–orbit": 0.0}, "dissociation_energy_of_SiF(OH)3⁺_into_these_in_ωB97M-V_eV": 7.5}, {"dissociative attachment": "e⁻ + SiF(OH)3 → SiF(OH)2⁻ + OH", "eV": {"ωB97M-V": 4.14, "PBE0-D3(BJ)": 4.12, "r²SCAN-D4": 4.22, "B2GP-PLYP-D3(BJ)": 4.27, "CCSD(T)": 4.29}, "agreement": "They agree on its sign, and span 0.17 eV (4% of ωB97M-V's).", "of_which_eV": {"zero-point": -0.24, "spin–orbit": 0.0}}, {"dissociative attachment": "e⁻ + SiF(OH)3 → SiF(OH)2 + OH⁻", "eV": {"ωB97M-V": 4.21, "PBE0-D3(BJ)": 4.06, "r²SCAN-D4": 4.01, "B2GP-PLYP-D3(BJ)": 4.09, "CCSD(T)": 4.16}, "agreement": "They agree on its sign, and span 0.20 eV (5% of ωB97M-V's).", "of_which_eV": {"zero-point": -0.19, "spin–orbit": 0.0}}, {"ion pair": "e⁻ + SiF(OH)3 → SiF(OH)2⁺ + OH⁻ + e⁻", "eV": {"ωB97M-V": 11.53, "PBE0-D3(BJ)": 11.6, "r²SCAN-D4": 11.58, "B2GP-PLYP-D3(BJ)": 11.5, "CCSD(T)": 11.58}, "agreement": "They agree on its sign, and span 0.10 eV (1% of ωB97M-V's).", "of_which_eV": {"zero-point": -0.16, "spin–orbit": 0.0}}]}], "notes": ["In ωB97M-V the lowest dissociative ionisation here is e⁻ + SiF(OH)3 → SiF(OH)2⁺ + OH + 2 e⁻, at 13.23 eV. It's the lowest in the other methods too.", "In ωB97M-V the lowest dissociative attachment here is e⁻ + SiF(OH)3 → Si(OH)3 + F⁻, at 3.73 eV. It's the lowest in the other methods too."]}, "structures": [{"species": "SiF(OH)3", "spin": "singlet", "in_ωB97X-D3(BJ)": {"parts": [{"part": "Si", "count": 1, "Hirshfeld_charge_e": 0.59}, {"part": "F", "count": 1, "distances_Å": {"Si–F": 1.591}, "Hirshfeld_charge_e": -0.2}, {"part": "OH", "count": 3, "distances_Å": {"Si–O": 1.632}, "Hirshfeld_charge_e": -0.14}], "angles_degrees": {"F–Si–O": [104, 108, 112], "O–Si–O": [107, 110, 115]}, "zero_point_energy_eV": 1.266, "harmonic_wavenumbers_cm⁻¹": "176 214 221 297 339 363 379 391 781 816 828 832 959 1010 1018 3930 3932 3937", "atoms_Å": "Si 0.000 0.000 0.000; F -1.269 -0.958 0.045; O 0.222 0.625 1.492; H -0.539 0.984 1.953; O -0.351 1.084 -1.158; H 0.369 1.612 -1.507; O 1.360 -0.796 -0.396; H 1.839 -1.236 0.308"}}, {"species": "SiF(OH)3⁺", "spin": "doublet", "⟨S²⟩_in_ωB97M-V": 0.76, "starts_relaxed": {"by the learned potential": 32, "by DFT": 9}, "in_ωB97X-D3(BJ)": {"parts": [{"part": "Si", "count": 1, "Hirshfeld_charge_e": 0.75, "Hirshfeld_spin": 0.01}, {"part": "F", "count": 1, "distances_Å": {"Si–F": 1.551}, "Hirshfeld_charge_e": -0.13, "Hirshfeld_spin": 0.0}, {"part": "OH", "count": 2, "distances_Å": {"Si–O": 1.676}, "Hirshfeld_charge_e": 0.19, "Hirshfeld_spin": 0.49}, {"part": "OH", "count": 1, "distances_Å": {"Si–O": 1.569}, "Hirshfeld_charge_e": 0.0, "Hirshfeld_spin": 0.0}], "angles_degrees": {"F–Si–O": [109, 113, 120], "O–Si–O": [83, 112, 114]}, "zero_point_energy_eV": 1.234, "harmonic_wavenumbers_cm⁻¹": "174 269 280 293 313 345 456 597 624 663 774 803 815 1047 1151 3697 3723 3888", "atoms_Å": "Si 0.000 0.000 0.000; F -1.200 -0.981 0.048; O -0.058 1.163 1.206; H -0.911 1.465 1.573; O -0.387 1.300 -0.980; H 0.307 1.926 -1.267; O 1.455 -0.554 -0.198; H 1.769 -1.464 -0.207"}}], "run_times": ["ωB97X-D3(BJ) relaxations of a neutral species, with its vibrations, and its single points in four functionals and with spin–orbit coupling, and its ions at that structure, its Hartree–Fock orbitals and its dipole in small fields, in PySCF, 5 runs (1 to 8 atoms): 14 to 338 s each on 4 vCPUs (AMD EPYC).", "CCSD(T) in a quadruple-zeta basis, in PySCF, 9 runs (6 to 8 atoms): 29 to 585 s each on 8 vCPUs (AMD EPYC, Intel Xeon).", "search over the ions' shapes, conformers and spins, with the learned potential OrbMol-v2, 3 runs (6 to 8 atoms): 35 to 43 s each on 4 vCPUs (AMD EPYC).", "ωB97X-D3(BJ) relaxations of a cation, with its vibrations, and its single points in four functionals and with spin–orbit coupling, in PySCF, 5 runs (1 to 8 atoms): 10 to 944 s each on 4 vCPUs (AMD EPYC).", "ωB97X-D3(BJ) relaxations of an anion, in PySCF (8 atoms): 1,169 s on 4 vCPUs (AMD EPYC).", "ωB97X-D3(BJ) relaxations of an anion, with its vibrations, and its single points in four functionals and with spin–orbit coupling, in PySCF, 4 runs (1 to 7 atoms): 13 to 380 s each on 4 vCPUs (AMD EPYC).", "CCSD(T) in a quadruple-zeta basis, in PySCF, 6 runs (1 to 2 atoms): 7 to 8 s each on 4 vCPUs (AMD EPYC)."]}